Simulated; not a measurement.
{"reaction": "Hf(NMe2)3(NEt2) → Hf(NHEt)(NMe2)3 + C2H4", "what": "Loss of an alkene from NEt2 in (diethylamido)tris(dimethylamido)hafnium, in the gas", "ligands": {"NMe2": "dimethylamido", "NEt2": "diethylamido", "NHEt": "ethylamido"}, "about": "Each species is calculated as one uncharged molecule in vacuum, in its lowest form found, whatever its form in a real solid, liquid or vapour. Molecules are chosen to fill series, and some have never been made.", "series": ["Loss of an alkene from NEt2 in M(NMe2)3(NEt2), in the gas", "Loss of an alkene from X in Hf(NMe2)3X, in the gas", "Loss of an alkene from NEt2 in Hf(NEt2)Z3, in the gas"], "method": {"program": "The DFT code, in Gaussian basis sets, with all electrons and scalar relativity (X2C).", "structures": "Shapes, conformers and spins were searched with the learned potential OrbMol-v2. The lowest few of each spin were then relaxed in PBE0-D3(BJ), which also gave the harmonic vibrations. That used x2c-TZVPPall on C and H, and the energies' basis on other atoms.", "energies": "Single points on those structures, each with a search for lower electronic states, in x2c-TZVPPall (quadruple zeta from K on) with added diffuse functions, and with no counterpoise correction. Open shells are unrestricted, and so is a singlet where that lowers it. Each species has the spin that is lowest in ωB97M-V, which is the main method. ωB97M(2) is a double hybrid.", "CCSD(T)": "On restricted Hartree–Fock orbitals, in x2c-TZVPPall, plus MP2's change on going to x2c-QZVPPall with added diffuse functions. Hf to Hg instead have cc-pwCVTZ-PP and cc-pwCVQZ-PP, with core potentials. The valence is correlated, with any shells just under it, and the rest is frozen. It isn't extrapolated to a complete basis.", "thermal_terms": "An ideal gas at 1 bar, of rigid rotors with PBE0-D3(BJ)'s unscaled harmonic vibrations. The entropy of modes under about 100 cm⁻¹ is damped by Grimme's formula. Only one conformer counts, so entropies and free energies of floppy molecules are rough. All the methods share these terms, and the spin–orbit shift.", "charges_and_bond_orders": "Intrinsic charges and spin populations come from the DFT code's own form of intrinsic atomic orbitals, and bond orders are Wiberg–Mayer indices in similar orbitals.", "spin_orbit_coupling": "Its shift is that of self-consistent two-component PBE0, in a triple-zeta basis with spin–orbit core potentials on heavy atoms. A light degenerate radical has its first-order lowering instead, and a free F, Cl or Br atom has its hydride's shift plus that lowering (an atom's from the DFT code's built-in PBE atom)."}, "check_against_measurements": "This kind of step is unchecked, as the check had no such case. On 16 measured enthalpies of reductive elimination (of H2, CH4, SiH4 or a halogen, mostly from groups 13 and 14), ωB97M-V is off by a mean of 11 kJ/mol (3.7%), and passes the marks that were set beforehand.", "check_of_the_search": "Of 139 random reactions that were searched again, with 2.5 times the effort and other random starts, 0 of 263 species and 2 of 32 saddles came out over 4 kJ/mol lower. The largest fall in a barrier was 41 kJ/mol (13%). The reaction enthalpies moved by a mean of 0.1 kJ/mol (0.04%). That leaves out 1 whose repeat hadn't ended.", "products_less_reactants": {"enthalpy_at_298_K_kJ_per_mol": {"ωB97M-V": 81.5, "PBE0-D3(BJ)": 93.7, "r²SCAN-D4": 84.7, "ωB97M(2)": 85.3, "CCSD(T)": 79.4}, "agreement": "The 5 values agree on its sign. They span 14 kJ/mol, or 18% of ωB97M-V's.", "its_parts_kJ_per_mol": {"ωB97M-V electronic energy": 92.1, "spin–orbit shift": 0.0, "PBE0-D3(BJ) zero-point energy": -14.7, "heating to 298 K": 4.1}, "PBE0-D3(BJ)_entropy_at_298_K_J_per_mol_K": 178, "ωB97M-V_Gibbs_energy_at_1_bar_kJ_per_mol": {"298 K": 28, "500 K": -8, "700 K": -44}, "D3(BJ)_dispersion's_part_of_PBE0's_value_kJ_per_mol": 20.2}, "barrier": {"path": "One step, in the reactant's spin, in which a hydrogen moves from the alkyl group's second carbon to the ligand's donor atom, whose bond to that group breaks. No other mechanism was searched, and one may be faster.", "search": "It's the lowest found in 48 tries with the learned potential OrbMol-v2, refined in PBE0-D3(BJ). Only the potential's own saddle, which lies close by, was followed downhill to both sides.", "check_against_measurements": "This kind of step is unchecked, as the check had no such case. A check on 9 measured activation energies (of β-hydride elimination from alkyls of B, Al and Ga, and of the decay of SiH4, Si2H6 and GeH4) missed its marks, as only 5 gave a saddle in PBE0. With ωB97M-V added for such saddles, 9 of the same cases give one, and ωB97M-V is off by a mean of 10 kJ/mol (6.3%), and most on Si2H6, whose saddle lies under its products. Its changes between like molecules are 83% off, and too few are clear for a verdict.", "from_the_separate_reactants_to_the_saddle_without_tunnelling": {"enthalpy_at_298_K_kJ_per_mol": {"ωB97M-V": 273.7, "PBE0-D3(BJ)": 267.0, "r²SCAN-D4": 264.0, "ωB97M(2)": 275.2, "CCSD(T)": 273.8}, "agreement": "The 5 values agree on its sign. They span 11 kJ/mol, or 4% of ωB97M-V's.", "its_parts_kJ_per_mol": {"ωB97M-V electronic energy": 289.0, "spin–orbit shift": 0.0, "PBE0-D3(BJ) zero-point energy": -14.9, "heating to 298 K": -0.4}, "PBE0-D3(BJ)_entropy_at_298_K_J_per_mol_K": -3, "ωB97M-V_Gibbs_energy_at_1_bar_kJ_per_mol": {"298 K": 275, "500 K": 275, "700 K": 275}, "D3(BJ)_dispersion's_part_of_PBE0's_value_kJ_per_mol": -3.6}, "saddle_in_PBE0-D3(BJ)": {"imaginary_wavenumber_cm⁻¹": 916, "breaking": [{"bond": "C–H", "length_Å": 1.711, "order": 0.3}, {"bond": "N–C", "length_Å": 1.543, "order": 0.88}], "forming": [{"bond": "N–H", "length_Å": 1.146, "order": 0.56}], "moving_hydrogen's_intrinsic_charge_e": 0.27, "centre's_intrinsic_charge_e": 1.38, "atoms_Å": "Hf 0.000 0.000 0.000; C -2.559 1.183 -1.423; N -1.935 0.268 -0.502; C -2.889 -0.627 0.113; H -3.064 0.652 -2.243; H -3.316 1.802 -0.924; H -1.819 1.855 -1.861; H -2.394 -1.323 0.800; H -3.419 -1.236 -0.633; H -3.645 -0.081 0.695; C -0.659 0.497 3.048; N 0.259 0.211 1.977; C 1.608 -0.030 2.441; H -0.709 -0.331 3.767; H -0.360 1.395 3.605; H -1.664 0.669 2.658; H 1.646 -0.853 3.165; H 2.042 0.863 2.911; H 2.268 -0.328 1.615; C 2.153 2.235 -0.571; N 1.153 1.299 -1.015; C 1.006 1.281 -2.452; H 3.141 2.002 -0.993; H 1.904 3.262 -0.871; H 2.239 2.218 0.516; H 0.697 2.260 -2.845; H 1.940 1.000 -2.957; H 0.242 0.557 -2.763; C 1.600 -3.440 1.080; C 0.276 -3.073 0.482; N 0.686 -1.984 -0.532; C 0.687 -2.464 -1.918; C -0.695 -2.588 -2.529; H 1.725 -2.213 -0.106; H 1.720 -3.122 2.117; H 1.862 -4.492 0.980; H -0.463 -2.641 1.171; H -0.225 -3.873 -0.069; H 1.200 -3.434 -1.935; H 1.297 -1.779 -2.514; H -1.323 -3.269 -1.953; H -1.206 -1.622 -2.566; H -0.627 -2.978 -3.547"}}, "rates": {"method": "Transition-state theory for this one path, with no tunnelling or recrossing. It's capped where the step or its reverse would outrun the collisions of hard spheres 5 Å across. It's the forward rate alone, in the high-pressure limit, so a small molecule at a reactor's pressure can be far slower, and a surface far faster. The rates aren't checked against measurements, and an error of 10 kJ/mol changes one 8-fold at 300 °C. The methods share their entropies, whose error can be tenfold too, and isn't in the spread.", "200 °C": {"log10_of_the_rate_per_s": {"ωB97M-V": -17.4, "PBE0-D3(BJ)": -16.6, "r²SCAN-D4": -16.3, "ωB97M(2)": -17.5, "CCSD(T)": -17.4}, "spread_across_methods_in_powers_of_ten": 1.2, "in_ωB97M-V": {"set_by": "the saddle", "ΔH_kJ_per_mol": 274, "log10_of_the_prefactor_of_exp(−ΔH/RT)_per_s": 12.9}}, "300 °C": {"log10_of_the_rate_per_s": {"ωB97M-V": -12.0, "PBE0-D3(BJ)": -11.4, "r²SCAN-D4": -11.1, "ωB97M(2)": -12.1, "CCSD(T)": -12.0}, "spread_across_methods_in_powers_of_ten": 1.0, "in_ωB97M-V": {"set_by": "the saddle", "ΔH_kJ_per_mol": 274, "log10_of_the_prefactor_of_exp(−ΔH/RT)_per_s": 13.0}}, "400 °C": {"log10_of_the_rate_per_s": {"ωB97M-V": -8.2, "PBE0-D3(BJ)": -7.7, "r²SCAN-D4": -7.5, "ωB97M(2)": -8.3, "CCSD(T)": -8.2}, "spread_across_methods_in_powers_of_ten": 0.9, "in_ωB97M-V": {"set_by": "the saddle", "ΔH_kJ_per_mol": 274, "log10_of_the_prefactor_of_exp(−ΔH/RT)_per_s": 13.0}}}, "species": [{"species": "Hf(NMe2)3(NEt2)", "name": "(diethylamido)tris(dimethylamido)hafnium", "formula": "C10H28HfN4", "spin": "singlet", "starts_relaxed": {"by the learned potential": 48, "by DFT, until clearly higher": 2}, "in_PBE0-D3(BJ)": {"bonds_to_the_centre": [{"ligand": "NMe2", "count": 3, "distances_Å": {"Hf–N": 2.036}, "bond_order": 0.95, "relaxed_force_constant_N_per_m": 305, "ligand's_intrinsic_charge_e": -0.34}, {"ligand": "NEt2", "count": 1, "distances_Å": {"Hf–N": 2.038}, "bond_order": 0.95, "relaxed_force_constant_N_per_m": 292, "ligand's_intrinsic_charge_e": -0.32}], "angles_degrees": {"N–Hf–N": [108, 109, 110, 112]}, "centre's_charge_e": {"intrinsic": 1.35, "Bader": 2.44}, "dipole_moment_D": 0.28, "highest_filled_level_eV": -5.66, "orbital_gap_eV": 5.39, "zero_point_energy_kJ_per_mol": 1002.5, "entropy_at_298_K_J_per_mol_K": 676, "strongest_harmonic_infrared_bands_[cm⁻¹,km/mol]": [[990, 344], [1214, 132], [1290, 151], [2961, 701], [2990, 227]], "atoms_Å": "Hf 0.000 0.000 0.000; C -2.681 1.069 -1.174; N -2.009 0.286 -0.171; C -2.936 -0.299 0.765; H -3.378 0.460 -1.769; H -3.270 1.885 -0.728; H -1.964 1.522 -1.862; H -2.407 -0.864 1.539; H -3.634 -0.992 0.272; H -3.542 0.467 1.272; C -0.033 1.064 2.782; N 0.480 -0.017 1.977; C 1.232 -0.966 2.753; H -0.685 0.701 3.591; H 0.772 1.651 3.249; H -0.630 1.756 2.176; H 0.622 -1.412 3.553; H 2.104 -0.501 3.237; H 1.595 -1.780 2.124; C 0.962 1.626 -2.384; N 0.930 1.554 -0.945; C 1.617 2.663 -0.337; H 0.459 2.529 -2.762; H 1.991 1.641 -2.775; H 0.460 0.762 -2.832; H 2.677 2.700 -0.634; H 1.171 3.628 -0.620; H 1.586 2.590 0.753; C -1.522 -2.938 -1.284; C -0.021 -2.899 -1.478; N 0.592 -1.751 -0.858; C 2.040 -1.831 -0.797; C 2.750 -1.804 -2.143; H -1.997 -2.050 -1.706; H -1.947 -3.818 -1.770; H -1.777 -2.979 -0.223; H 0.197 -2.934 -2.555; H 0.419 -3.817 -1.055; H 2.343 -2.735 -0.245; H 2.420 -0.986 -0.199; H 2.480 -2.668 -2.753; H 2.488 -0.901 -2.696; H 3.833 -1.821 -2.006"}}, {"species": "Hf(NHEt)(NMe2)3", "name": "tris(dimethylamido)(ethylamido)hafnium", "formula": "C8H24HfN4", "spin": "singlet", "starts_relaxed": {"by the learned potential": 40, "by DFT, until clearly higher": 2}, "in_PBE0-D3(BJ)": {"bonds_to_the_centre": [{"ligand": "NHEt", "count": 1, "distances_Å": {"Hf–N": 2.044}, "bond_order": 0.96, "relaxed_force_constant_N_per_m": 289, "ligand's_intrinsic_charge_e": -0.37}, {"ligand": "NMe2", "count": 3, "distances_Å": {"Hf–N": 2.037}, "bond_order": 0.95, "relaxed_force_constant_N_per_m": 301, "ligand's_intrinsic_charge_e": -0.34}], "angles_degrees": {"N–Hf–N": [107, 108, 110, 111]}, "centre's_charge_e": {"intrinsic": 1.38, "Bader": 2.45}, "dipole_moment_D": 0.46, "highest_filled_level_eV": -5.83, "orbital_gap_eV": 5.53, "zero_point_energy_kJ_per_mol": 853.6, "entropy_at_298_K_J_per_mol_K": 635, "strongest_harmonic_infrared_bands_[cm⁻¹,km/mol]": [[532, 122], [989, 360], [1214, 136], [2963, 663], [2996, 305]], "atoms_Å": "Hf 0.000 0.000 0.000; C 0.153 -3.742 -1.858; C 0.875 -2.875 -0.840; N 0.839 -1.462 -1.157; H 0.604 -3.630 -2.847; H -0.897 -3.452 -1.933; H 0.203 -4.800 -1.585; H 0.406 -3.022 0.141; H 1.908 -3.233 -0.730; H 1.260 -1.288 -2.060; C 1.883 -0.649 2.324; N 1.138 0.381 1.646; C 1.360 1.679 2.229; H 1.596 -0.731 3.383; H 2.967 -0.461 2.295; H 1.713 -1.626 1.862; H 2.423 1.963 2.207; H 0.800 2.448 1.690; H 1.041 1.713 3.281; C -2.314 -0.765 1.999; N -1.799 -0.681 0.657; C -2.725 -1.210 -0.314; H -1.589 -0.368 2.712; H -2.536 -1.804 2.287; H -3.247 -0.194 2.113; H -2.308 -1.155 -1.326; H -3.675 -0.655 -0.321; H -2.967 -2.266 -0.120; C -1.418 2.414 -1.498; N -0.243 1.702 -1.077; C 0.979 2.337 -1.509; H -1.440 3.438 -1.098; H -1.478 2.494 -2.593; H -2.319 1.904 -1.151; H 1.075 3.359 -1.113; H 1.857 1.778 -1.160; H 1.050 2.399 -2.604"}}, {"species": "C2H4", "name": "ethylene", "formula": "C2H4", "smiles": "C=C", "spin": "singlet"}], "run_times": ["search over shapes, conformers and spins, with the learned potential OrbMol-v2, 3 runs (6 to 43 atoms): 14 to 675 s each on 4 vCPUs (AMD EPYC).", "PBE0-D3(BJ) relaxations and vibrations, in the DFT code, 2 runs (37 to 43 atoms): 965 to 1,283 s each on 16 vCPUs (AMD EPYC).", "single points in four functionals, with PBE0's charges and bond orders, in the DFT code, 3 runs (37 to 43 atoms): 340 to 649 s each on 16 vCPUs (AMD EPYC).", "PBE0-D3(BJ) relaxations and vibrations, in the DFT code (6 atoms): 10 s on 4 vCPUs (AMD EPYC).", "single points in four functionals, with PBE0's charges and bond orders, in the DFT code (6 atoms): 17 s on 4 vCPUs (AMD EPYC).", "PBE0 single points without and with spin–orbit coupling, in the DFT code, 3 runs (37 to 43 atoms): 31 to 58 s each on 16 vCPUs (AMD EPYC).", "CCSD(T) in a triple-zeta basis, and MP2 in a quadruple-zeta one, in the DFT code, 3 runs (37 to 43 atoms): 85 to 209 s each on one H200.", "PBE0 single points without and with spin–orbit coupling, in the DFT code (6 atoms): 3 s on 4 vCPUs (AMD EPYC).", "CCSD(T) in a triple-zeta basis, and MP2 in a quadruple-zeta one, in the DFT code (6 atoms): 5 s on 4 vCPUs (AMD EPYC).", "search for the saddle point, with the learned potential OrbMol-v2 (43 atoms): 2,504 s on 4 vCPUs (AMD EPYC).", "PBE0-D3(BJ) saddle search and vibrations, in the DFT code (43 atoms): 687 s on 16 vCPUs (AMD EPYC)."]}